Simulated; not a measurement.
{"material": "I4₁/amd YSi₂(001) on Fm-3m Cu(100)", "family": "joints between two conductors", "design": {"substrate": "Cu", "film": "YSi2", "fit": 1}, "method": "One abrupt interface between two stoichiometric slabs in vacuum, at 0 K, with the film strained to the substrate. Indices are on the axes of each space group's standard setting. Each crystal was relaxed beforehand in r²SCAN+rVV10 in VASP. The learned potential PET-MAD ranked its faces and endings, and with D3 chose the arrangement, and but for magnetic metals and some other magnets set the film's thinning and inner displacements and each slab's far face, which DFT holds as they are. r²SCAN+rVV10 in our DFT code (PAW, 480 eV, dipole correction) relaxed up to 6 Å on each side of the interface, and the same atoms of each slab alone, for up to three pairs of endings. The values are those of the pair with the highest work of separation less the cost of its two cuts, which is the potential's less what the bare slabs gain in DFT.", "check_against_measurements": {"summary": "The works were compared with published values for 30 pairs. The 6 pairs of solid elements, whose values rest on estimated surface energies, were 0.27 J/m² off (root mean square), but the 24 of a metal on a carbide, nitride or boride, mostly measured as liquid drops and then raised by 28% (the median by which the solid metals' calculated surface energies exceed their liquids' measured surface tensions), were 1.3 J/m² too high on average, and their differences hardly beat predicting none (1.15 against 1.26 J/m²). The work functions of 41 faces, nearly all of elements, were 0.31 eV off, and 0.11 eV too low on average. Works between other compounds, and the distance, are unchecked. About a fifth of the library was added after this comparison: most of its magnets, ordered alloys and semimetals, every crystal of over 24 atoms, and those with Pr, Nd or a noble gas.", "properties": {"work of separation": {"bar": "missed, with an error in a change of 1.18 J/m², against a bar of 0.45 and 1.44 for predicting no change", "least_change_taken_as_resolved": "1.45 J/m²"}, "contact potential": {"bar": "missed, with an error in a change of 0.41 eV, against a bar of 0.30 and 0.82 for predicting no change", "least_change_taken_as_resolved": "0.45 eV"}}}, "warnings": ["Nothing tests whether the two crystals would react, or whether this interface could be grown. Other faces, endings or oxygen contents can give very different values."], "substrate": {"formula": "Cu", "space_group": "Fm-3m", "lattice_lengths_A": [3.569, 3.569, 3.569], "face": "(100)", "cells_in_the_ending": 1, "outer_planes_before_relaxing": "Cu, Cu at 1.8 Å", "bare_work_function_eV": 4.6}, "film": {"formula": "YSi2", "space_group": "I4_1/amd", "lattice_lengths_A": [3.953, 3.953, 14.593], "face": "(001)", "cells_in_the_ending": 1, "outer_planes_before_relaxing": "Si, Y at 1.2 Å, Si at 2.4 Å", "note": "The lattice lengths are the unstrained crystal's, and the bare levels the strained film's.", "bare_work_function_eV": 4.55}, "fit": "2 cells of YSi₂(001) on 5 of Cu(100), with [110] along [01-3], in 31.9 Å² and 59 atoms; the film is strained by +1.0% and +1.0% in the plane and −1.3% along its normal", "values": {"work_of_separation_J_per_m2": 2.7, "shortest_distance_across_A": 2.22, "contact_potential_eV": -0.05}, "standard_errors": {}, "definitions": {"work_of_separation_J_per_m2": "The energy to part the interface into two relaxed slabs, with the film still strained.", "shortest_distance_across_A": "The shortest distance between an atom of the substrate and one of the film.", "contact_potential_eV": "The film's work function less the substrate's, on the bare faces that join."}, "search": ["the learned potential PET-MAD, with D3's dispersion, relaxed 32 placings, and has a work of separation of 2.93 J/m² for this one", "YSi₂ ends, before relaxing and in one cell of its face, in Si, Y at 1.2 Å, Si at 2.4 Å"], "other_endings": [], "bonding": "shortest distance across 2.22 Å (Si–Cu, the film's atom first); contacts within 1.17 times their covalent radii and 0.7 Å of both atoms' shortest: Si–Cu 25.1 per nm² at 2.22–2.68 Å", "structure": {"cell_A": [[2.524, 5.048, 0.0], [-5.048, 2.524, 0.0], [0.0, 0.0, 38.4]], "symbols": "Cu Cu Cu Cu Cu Cu Cu Cu Cu Cu Cu Cu Cu Cu Cu Cu Cu Cu Cu Cu Cu Cu Cu Cu Cu Cu Cu Cu Cu Cu Cu Cu Cu Cu Cu Si Y Si Si Y Si Si Y Si Si Y Si Si Y Si Si Y Si Si Y Si Si Y Si", "substrate_atoms": 35, "positions_from_the_learned_potential_A": [[-2.52, 2.52, 6.73], [-1.26, 3.78, 8.45], [-2.52, 2.52, 10.23], [-1.26, 3.79, 11.98], [-2.53, 2.53, 13.73], [-1.24, 3.77, 15.48], [-2.58, 2.6, 17.23], [-2.52, 5.05, 6.73], [-1.26, 6.31, 8.45], [-2.52, 5.05, 10.23], [-1.26, 6.31, 11.98], [-2.52, 5.04, 13.73], [-1.26, 6.31, 15.48], [-2.47, 4.97, 17.23], [-2.52, 7.57, 6.73], [-3.79, 3.78, 8.45], [-5.05, 2.52, 10.23], [-3.79, 3.79, 11.98], [2.52, 5.04, 13.73], [-3.81, 3.8, 15.48], [-5.02, 2.56, 17.25], [0.0, 2.52, 6.73], [1.26, 3.78, 8.45], [0.0, 2.52, 10.23], [1.26, 3.79, 11.98], [0.0, 2.52, 13.72], [1.26, 3.77, 15.5], [0.0, 2.53, 17.48], [0.0, 5.05, 6.73], [-1.26, 1.26, 8.45], [0.0, 5.05, 10.23], [-1.26, 1.26, 11.98], [0.01, 5.05, 13.74], [-1.25, 1.28, 15.5], [-0.02, 5.01, 17.25], [1.26, 5.06, 31.67], [0.0, 2.54, 30.58], [1.27, 5.06, 29.39], [-4.41, 3.17, 28.16], [-1.89, 1.91, 26.97], [-4.41, 3.17, 25.86], [-0.0, 2.54, 24.64], [1.26, 5.06, 23.53], [-0.01, 2.54, 22.31], [-1.85, 1.77, 21.09], [-4.17, 3.24, 20.05], [-1.59, 1.38, 18.81], [-2.52, 3.79, 31.67], [-1.26, 6.32, 30.58], [-2.52, 3.8, 29.39], [-0.63, 4.43, 28.16], [-3.15, 5.69, 26.97], [-0.62, 4.43, 25.86], [-1.26, 6.32, 24.64], [-2.53, 3.8, 23.49], [-1.26, 6.32, 22.31], [-3.2, 5.82, 21.1], [-0.89, 4.36, 20.04], [1.6, 3.66, 18.82]], "relaxed_positions_A": [[-2.52, 2.52, 6.73], [-1.26, 3.78, 8.45], [-2.52, 2.52, 10.23], [-1.26, 3.79, 11.98], [-2.53, 2.53, 13.77], [-1.23, 3.78, 15.53], [-2.57, 2.6, 17.28], [-2.52, 5.05, 6.73], [-1.26, 6.31, 8.45], [-2.52, 5.05, 10.23], [-1.26, 6.31, 11.98], [-2.52, 5.05, 13.77], [-1.26, 6.31, 15.53], [-2.48, 4.97, 17.29], [-2.52, 7.57, 6.73], [-3.79, 3.78, 8.45], [-5.05, 2.52, 10.23], [-3.79, 3.79, 11.98], [2.51, 5.04, 13.76], [-3.81, 3.8, 15.53], [-5.02, 2.56, 17.32], [0.0, 2.52, 6.73], [1.26, 3.78, 8.45], [0.0, 2.52, 10.23], [1.26, 3.79, 11.98], [0.0, 2.52, 13.75], [1.25, 3.77, 15.55], [0.0, 2.53, 17.53], [0.0, 5.05, 6.73], [-1.26, 1.26, 8.45], [0.0, 5.05, 10.23], [-1.26, 1.26, 11.98], [0.01, 5.05, 13.76], [-1.25, 1.28, 15.55], [-0.03, 5.02, 17.32], [1.26, 5.05, 31.81], [0.0, 2.53, 30.72], [1.26, 5.06, 29.52], [-4.41, 3.17, 28.3], [-1.89, 1.91, 27.11], [-4.41, 3.17, 26.0], [-0.0, 2.53, 24.78], [1.26, 5.06, 23.64], [-0.0, 2.53, 22.45], [-1.86, 1.81, 21.19], [-4.24, 3.21, 20.21], [-1.61, 1.42, 18.9], [-2.52, 3.79, 31.81], [-1.26, 6.32, 30.72], [-2.52, 3.8, 29.52], [-0.63, 4.43, 28.3], [-3.15, 5.69, 27.11], [-0.63, 4.43, 26.0], [-1.27, 6.32, 24.78], [-2.53, 3.8, 23.62], [-1.26, 6.32, 22.45], [-3.19, 5.78, 21.2], [-0.81, 4.38, 20.2], [1.62, 3.63, 18.91]], "largest_force_eV_per_A": 0.023}, "run_times": ["structure search with the learned potential PET-MAD and D3 (59 atoms): 141 s on 16 vCPUs (AMD EPYC).", "r²SCAN+rVV10 relaxation of a slab in our DFT code, 3 runs (24 to 59 atoms): 37 to 397 s each on 16 vCPUs (AMD EPYC, Intel Xeon).", "r²SCAN+rVV10 single point of a slab in our DFT code, 3 runs (24 to 59 atoms): 9 to 88 s each on 16 vCPUs (AMD EPYC)."]}